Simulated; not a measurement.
{"formula": "ScCo6As4", "space_group": "P-6m2", "property": "a calculation that gave no result", "of": {"calculation": "magnetocrystalline anisotropy", "settings": {"functional": "r2SCAN", "self-consistent": false}}, "method": {"name": "magnetocrystalline anisotropy, for the crystal as relaxed in r²SCAN", "program": "dft"}, "notes": ["The remaining notes are on the crystal's structure and ground state.", "r²SCAN puts the magnetic metals Cr, Fe and Co too low in energy beside many of their compounds, so one that has been made can seem unstable, most of all where that element is among its competing phases.", "A non-collinear magnetic order, of which none was calculated, may be lower.", "r²SCAN can give a metal moments that are too large, or that the real one lacks, and can choose the wrong order."], "caution": "The crystal's structure or ground state is in some doubt; see the notes after the results.", "structure": {"cell": {"a": 6.761, "c": 3.585}, "sites": [["Sc", "1a", 0, 0, 0], ["Co", "3j", 0.5345, 0.4655, 0], ["Co", "3k", 0.2015, 0.7985, 0.5], ["As", "1c", "1/3", "2/3", 0], ["As", "3k", 0.8154, 0.1846, 0.5]], "relaxed_in": "r²SCAN", "starting_structure": "a calculated one, made by putting other elements into a structure from the Materials Project or the Crystallography Open Database and relaxing it with the learned potential PET-OMat"}, "ground_state": {"method": "r²SCAN", "program": "dft", "energy_above_hull_meV_per_atom": 58, "magnetic_order": "antiferromagnetic"}, "notes_on_the_results": {"notes": ["The anisotropy is not settled, since the spins' response to spin–orbit coupling comes out unstable. An unstable response may be the method's fault, or the calculated collinear order may be no minimum.", "The remaining notes are on the crystal's structure and ground state.", "In its magnetic order, a distortion shifts atoms by up to 0.02 Å, which is averaged out in the structure that is given."]}, "run_times": {"this_calculation": ["r²SCAN single point with force-theorem magnetic anisotropy, stopped by an error, 3 runs (22 atoms, 162 k-points, spin-polarised): 3.7 to 6.2 min each on 16 vCPUs (AMD EPYC), summing to 14 min."]}}